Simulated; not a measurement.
{"formula": "Co3Mn3Sn2O16", "space_group": "Cm", "property": "orbital make-up of the electronic states", "method": {"name": "r²SCAN+U (U = 2.3 eV on Co and 1.7 eV on Mn), with Löwdin's projections of the states", "program": "our DFT code", "known_error": "In our tests on eleven compounds of Cr to Ni, VASP's U, which acts on other orbitals than our DFT code's, gave the d states 1 to 9 points more of the valence edge, in one made the lowest empty state another band's, and moved the d states' centre up by up to 0.4 eV and the anion's p down by up to 0.6 in the five where those were compared, while another choice of orbitals often changes a share by 10 to 60% of itself."}, "notes": ["Our DFT code projects the states on free atoms' orbitals, made orthogonal by Löwdin's method, and our own script averages over energy, so counts and shares are approximate.", "A shell's centre is the mean energy of the middle 80% of its filled states, over all its element's atoms, and its marks are the means around their 10% and 90% points. Its count includes its share of the bonds, so a formally empty shell has one too.", "What a shell has below the lowest energy that is counted, as in the 2s bands of N, O and F, is left out, so its count can be short.", "Energies are from the valence-band top, and states are counted down to −12 eV, or −17 for Sn 5s. A shell may have gaps between its marks, so its centre is a mean and needn't be a level. Weight in a distant band can pull a mark far out, and the centre too.", "The U lowers the filled states of the shell that it acts on and raises the empty ones, so these figures depend on its size.", "The shares of the highest filled and the lowest empty state are means over any states that are degenerate with them. Those within 0.3 eV can differ, since a flatter band nearby can outweigh that state.", "The rest of the states lies in shells that aren't named, such as most elements' outer s, or in no orbital, as between the atoms. Most metals' empty p shells aren't projected on, so their neighbours' counts and shares take in part of that weight.", "These states are calculated without spin–orbit coupling, which would split Sn 5p.", "The remaining notes are on the crystal's structure and ground state.", "In our tests on oxides, the gap in r²SCAN with a U missed measured ones by 0.5 eV on average, and was about as often too wide as too narrow.", "r²SCAN+U can choose the wrong magnetic order, or give one to a crystal that really has none."], "caution": "The crystal's structure or ground state is in some doubt; see the notes after the results.", "structure": {"cell": {"a": 9.789, "b": 5.664, "c": 9.29, "beta": 90.96}, "sites": [["Co", "2a", 0, 0, 0], ["Co", "4b", 0.0834, 0.2509, 0.4992], ["Mn", "2a", 0.335, 0, 0.4955], ["Mn", "4b", 0.2508, 0.2516, 0.9959], ["Sn", "2a", 0.5018, 0, 0.2204], ["Sn", "2a", 0.8351, 0, 0.7184], ["O", "2a", 0.0096, 0, 0.6008], ["O", "2a", 0.1657, 0, 0.3954], ["O", "2a", 0.1659, 0, 0.8952], ["O", "2a", 0.3265, 0, 0.1066], ["O", "2a", 0.5007, 0, 0.603], ["O", "2a", 0.6506, 0, 0.3883], ["O", "2a", 0.6831, 0, 0.8785], ["O", "2a", 0.8337, 0, 0.1027], ["O", "4b", 0.0876, 0.2371, 0.1038], ["O", "4b", 0.2456, 0.2373, 0.6043], ["O", "4b", 0.411, 0.2762, 0.8834], ["O", "4b", 0.4272, 0.2271, 0.382]], "relaxed_in": "r²SCAN+U (U = 2.3 eV on Co and 1.7 eV on Mn)", "starting_structure": "a calculated one from the Alexandria database"}, "values": {"filled_shells": {"Co 3d": {"electrons_per_atom": 6.9, "centre_eV": -3.28, "lower_mark_eV": -5.6, "upper_mark_eV": -0.8}, "Mn 3d": {"electrons_per_atom": 4.8, "centre_eV": -3.66, "lower_mark_eV": -5.8, "upper_mark_eV": -1.2}, "Sn 5s": {"electrons_per_atom": 0.6, "centre_eV": -6.46, "lower_mark_eV": -7.4, "upper_mark_eV": -2.9}, "Sn 5p": {"electrons_per_atom": 0.8, "centre_eV": -4.21, "lower_mark_eV": -6.0, "upper_mark_eV": -1.6}, "O 2p": {"electrons_per_atom": 4.9, "centre_eV": -2.7, "lower_mark_eV": -5.4, "upper_mark_eV": -0.4}}, "shares_within_0.3_eV_of_the_valence_band_top_percent": {"O 2p": 84, "Co 3d": 10, "Mn 3d": 5, "the rest": 2}, "shares_within_0.3_eV_of_the_conduction_band_bottom_percent": {"Co 3d": 72, "O 2p": 22, "Mn 3d": 2, "Sn 5s": 1, "Sn 5p": 1, "the rest": 2}, "shares_of_the_highest_filled_state_percent": {"O 2p": 78, "Co 3d": 14, "Mn 3d": 7, "the rest": 2}, "shares_of_the_lowest_empty_state_percent": {"Co 3d": 77, "O 2p": 15, "Sn 5s": 3, "Mn 3d": 2, "Sn 5p": 1, "the rest": 2}}, "ground_state": {"method": "r²SCAN+U", "program": "our DFT code", "energy_above_hull_meV_per_atom": 133, "magnetic_order": "antiferromagnetic"}, "notes_on_the_results": {"notes": ["The remaining notes are on the crystal's structure and ground state.", "The electrons with a U may settle in several states, and this is the lowest that a search found in this cell."]}, "run_times": {"this_property": ["Our DFT code, r²SCAN+U single point with density of states (48 atoms, 45 k-points, 360-point k-mesh for the density of states, spin-polarised): 14 min on 16 vCPUs (AMD EPYC)."]}}